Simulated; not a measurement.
{"formula": "KPr(SeO4)2", "space_group": "P2_1/c", "property": "phonon spectrum", "method": {"name": "harmonic phonons by finite displacements in r²SCAN", "program": "Our DFT code for the forces and phonopy 4.13 for the interpolation, with our own scripts for the force constants and sums", "known_error": "In our tests of r²SCAN on insulators without moments, the highest optical frequency at Γ, without any longitudinal shift, was typically 1.3% from the measured one (91 crystals) and the entropy at 298 K 1.2% (62), with nine in ten within about 6 and 4%, but one soft polar mode was 30% too low."}, "notes": ["The force constants are from frozen waves at 8 distinct wavevectors, on a superlattice that is at least 14 Å across.", "The LO–TO splitting is from Born charges and ε∞ found by perturbation theory in our DFT code with r²SCAN.", "The optical frequencies at Γ are without the shift of the longitudinal modes.", "The sums over the modes are given whether or not the crystal survives to each temperature, and leave out anharmonicity and thermal expansion.", "The sums also lack the part of the 4f electrons that are held in the core.", "An instability between the calculated wavevectors could be missed, as could a weak one to a uniform strain.", "The Debye temperature is that of a Debye spectrum with the same mean frequency, and can lie far from the usual one, which rests on the sound waves.", "The dispersion's lines are in the reciprocal axes of the conventional cell, and run from Γ up to the wave that doubles the primitive cell. A point with * is interpolated, which is least sure for the lowest branches, and can make a real mode imaginary. At ζ = 0 the longitudinal modes have their shift for that direction. Only the lowest and the highest modes are listed, and … stands for the rest.", "Wavevectors q are in the reciprocal axes of the conventional cell.", "Our tests of these vibrations against measurement had no crystal with a partly filled 4f shell in the core.", "The remaining notes are on the crystal's structure and ground state.", "Pr is calculated as trivalent, with its 4f electrons held in the core, so their moment and levels are left out. Its PAW file is pslibrary's, regenerated with an added f projector that was set by agreement with VASP.", "Pr's filled 4f level can really lie above the anions' bands, and narrow the gap greatly.", "The gap in r²SCAN is usually too narrow, unless a real 4f level lies inside it."], "values": {"has_imaginary_modes": false, "highest_frequency_cm-1": 979, "optical_frequencies_at_gamma_cm-1": [59, 60, 65, 69, 70, 72, 82, 82, 82, 83, 86, 95, 96, 97, 100, 100, 108, 108, 109, 110, 112, 115, 116, 116, 119, 120, 120, 125, 126, 128, 129, 131, 134, 138, 140, 140, 142, 144, 145, 148, 149, 152, 152, 153, 155, 157, 160, 160, 164, 165, 167, 167, 169, 176, 178, 178, 181, 184, 192, 196, 196, 214, 216, 217, 221, 233, 234, 239, 241, 310, 311, 319, 320, 324, 328, 330, 332, 354, 355, 355, 363, 366, 368, 372, 373, 379, 379, 380, 386, 389, 392, 398, 399, 410, 413, 421, 424, 430, 430, 431, 435, 459, 473, 476, 480, 487, 501, 505, 506, 770, 771, 796, 796, 798, 806, 824, 826, 828, 835, 836, 838, 842, 846, 846, 850, 855, 859, 864, 877, 878, 882, 893, 923, 942, 942, 943, 949, 951, 953, 960, 974], "highest_longitudinal_frequency_at_gamma_cm-1": 979, "frequencies_at_zone_boundary_cm-1": {"q = (1/2, 0, 0)": [32, 34, 44, 58, 59, 65, 66, 69, 71, 75, 81, 82, 83, 84, 84, 87, 97, 100, 103, 105, 105, 105, 107, 109, 118, 118, 119, 121, 122, 123, 125, 125, 128, 132, 134, 135, 136, 141, 143, 144, 145, 147, 148, 148, 151, 152, 155, 155, 156, 158, 160, 162, 168, 170, 170, 172, 177, 179, 184, 185, 192, 193, 193, 210, 214, 215, 218, 218, 232, 233, 234, 243, 307, 307, 320, 323, 323, 329, 330, 336, 354, 356, 356, 361, 372, 373, 373, 375, 379, 379, 380, 380, 390, 390, 402, 408, 414, 415, 419, 421, 426, 432, 433, 438, 472, 476, 476, 480, 491, 502, 503, 505, 770, 771, 796, 797, 800, 816, 823, 828, 831, 835, 836, 840, 844, 846, 846, 847, 854, 860, 864, 878, 879, 884, 891, 922, 945, 945, 945, 948, 952, 959, 974, 979], "q = (0, 0, 1/2)": [36, 36, 37, 37, 63, 63, 67, 67, 79, 79, 86, 86, 90, 90, 98, 98, 98, 98, 103, 103, 107, 107, 109, 109, 112, 112, 117, 117, 121, 121, 125, 125, 128, 128, 131, 131, 136, 136, 140, 140, 146, 146, 150, 150, 153, 153, 154, 154, 159, 159, 164, 164, 167, 167, 173, 173, 176, 176, 185, 185, 189, 189, 207, 207, 213, 213, 224, 224, 233, 233, 241, 241, 311, 311, 320, 320, 326, 326, 331, 331, 356, 356, 359, 359, 370, 370, 374, 374, 378, 378, 383, 383, 392, 392, 399, 399, 409, 409, 424, 424, 430, 430, 434, 434, 475, 475, 482, 482, 501, 501, 505, 505, 770, 770, 796, 796, 802, 802, 826, 826, 832, 832, 837, 837, 845, 845, 852, 852, 861, 861, 872, 872, 884, 884, 921, 921, 940, 940, 946, 946, 958, 958, 967, 967], "q = (1/2, 0, 1/2)": [39, 39, 48, 48, 55, 55, 67, 67, 70, 70, 79, 79, 88, 88, 95, 95, 96, 96, 103, 103, 105, 105, 112, 112, 116, 116, 119, 119, 124, 124, 124, 124, 133, 133, 135, 135, 137, 137, 140, 140, 145, 145, 151, 151, 153, 153, 156, 156, 157, 157, 163, 163, 167, 167, 174, 174, 183, 183, 185, 185, 191, 191, 194, 194, 212, 212, 224, 224, 229, 229, 237, 237, 307, 307, 323, 323, 324, 324, 334, 334, 355, 355, 360, 360, 371, 371, 376, 376, 378, 378, 382, 382, 391, 391, 401, 401, 413, 413, 421, 421, 433, 433, 438, 438, 466, 466, 478, 478, 502, 502, 504, 504, 770, 770, 797, 797, 806, 806, 823, 823, 834, 834, 841, 841, 846, 846, 846, 846, 860, 860, 871, 871, 884, 884, 905, 905, 945, 945, 947, 947, 963, 963, 968, 968], "q = (1/2, 1/2, 1/2)": [48, 48, 60, 60, 65, 65, 79, 79, 80, 80, 88, 88, 88, 88, 91, 91, 97, 97, 103, 103, 105, 105, 110, 110, 117, 117, 117, 117, 120, 120, 124, 124, 133, 133, 136, 136, 137, 137, 140, 140, 145, 145, 146, 146, 152, 152, 154, 154, 160, 160, 161, 161, 165, 165, 171, 171, 178, 178, 185, 185, 194, 194, 194, 194, 216, 216, 226, 226, 234, 234, 235, 235, 312, 312, 314, 314, 323, 323, 336, 336, 358, 358, 359, 359, 369, 369, 374, 374, 384, 384, 384, 384, 397, 397, 407, 407, 410, 410, 416, 416, 427, 427, 441, 441, 466, 466, 477, 477, 493, 493, 506, 506, 789, 789, 792, 792, 807, 807, 824, 824, 828, 828, 842, 842, 847, 847, 849, 849, 865, 865, 866, 866, 891, 891, 901, 901, 945, 945, 947, 947, 959, 959, 964, 964], "q = (1/2, 1/2, 0)": [48, 48, 62, 62, 73, 73, 79, 79, 80, 80, 83, 83, 87, 87, 90, 90, 97, 97, 102, 102, 106, 106, 112, 112, 113, 113, 115, 115, 119, 119, 124, 124, 130, 130, 134, 134, 136, 136, 143, 143, 145, 145, 153, 153, 154, 154, 156, 156, 157, 157, 161, 161, 165, 165, 174, 174, 177, 177, 186, 186, 188, 188, 198, 198, 215, 215, 224, 224, 232, 232, 239, 239, 311, 311, 316, 316, 322, 322, 336, 336, 358, 358, 360, 360, 368, 368, 373, 373, 384, 384, 384, 384, 398, 398, 407, 407, 413, 413, 413, 413, 426, 426, 438, 438, 472, 472, 478, 478, 490, 490, 506, 506, 786, 786, 794, 794, 813, 813, 825, 825, 828, 828, 841, 841, 844, 844, 850, 850, 856, 856, 871, 871, 881, 881, 910, 910, 944, 944, 946, 946, 958, 958, 966, 966], "q = (0, 1/2, 0)": [49, 49, 54, 54, 64, 64, 79, 79, 82, 82, 85, 85, 90, 90, 96, 96, 100, 100, 100, 100, 108, 108, 113, 113, 114, 114, 118, 118, 119, 119, 122, 122, 124, 124, 129, 129, 135, 135, 146, 146, 147, 147, 151, 151, 153, 153, 156, 156, 158, 158, 163, 163, 167, 167, 174, 174, 178, 178, 181, 181, 184, 184, 202, 202, 215, 215, 224, 224, 234, 234, 240, 240, 312, 312, 316, 316, 326, 326, 333, 333, 356, 356, 358, 358, 368, 368, 371, 371, 382, 382, 388, 388, 399, 399, 405, 405, 412, 412, 415, 415, 430, 430, 436, 436, 467, 467, 479, 479, 490, 490, 505, 505, 786, 786, 793, 793, 818, 818, 826, 826, 831, 831, 838, 838, 845, 845, 851, 851, 857, 857, 869, 869, 881, 881, 913, 913, 941, 941, 947, 947, 958, 958, 963, 963], "q = (0, 1/2, 1/2)": [58, 58, 59, 59, 66, 66, 77, 77, 84, 84, 85, 85, 94, 94, 96, 96, 100, 100, 100, 100, 109, 109, 110, 110, 114, 114, 116, 116, 120, 120, 120, 120, 126, 126, 127, 127, 138, 138, 141, 141, 144, 144, 150, 150, 151, 151, 157, 157, 157, 157, 160, 160, 164, 164, 173, 173, 178, 178, 183, 183, 197, 197, 201, 201, 217, 217, 225, 225, 235, 235, 238, 238, 313, 313, 316, 316, 327, 327, 333, 333, 357, 357, 357, 357, 368, 368, 370, 370, 382, 382, 387, 387, 397, 397, 405, 405, 414, 414, 414, 414, 430, 430, 434, 434, 472, 472, 478, 478, 491, 491, 504, 504, 788, 788, 793, 793, 809, 809, 824, 824, 831, 831, 839, 839, 844, 844, 852, 852, 865, 865, 865, 865, 891, 891, 907, 907, 941, 941, 948, 948, 959, 959, 961, 961]}, "dispersion_cm-1": {"(ζ, 0, 0)": {"ζ = 0": [0, 0, 0, 59, 60, 65, 69, 70, 72, 82, 82, 83, 85, 86, 95, 96, 97, "…", 949, 953, 960, 974, 979], "ζ = 1/4*": [20, 22, 30, 59, 60, 64, 69, 72, 73, 75, 80, 83, 83, 84, 91, "…", 949, 952, 960, 974, 979], "ζ = 1/2": [32, 34, 44, 58, 59, 65, 66, 69, 71, 75, 81, 82, 83, 84, 84, 87, "…", 948, 952, 959, 974, 979]}, "(0, ζ, 0)": {"ζ = 0": [0, 0, 0, 59, 60, 65, 69, 70, 72, 82, 82, 82, 83, 86, 96, 96, 97, "…", 949, 951, 953, 965, 974], "ζ = 1/4*": [25, 29, 51, 61, 65, 66, 71, 72, 73, 79, 83, 86, 87, 89, 92, "…", 949, 953, 956, 963, 971], "ζ = 1/2": [49, 49, 54, 54, 64, 64, 79, 79, 82, 82, 85, 85, 90, 90, 96, 96, 100, 100, 101, 101, 108, 108, 113, 113, 114, 114, 118, 118, 119, 119, "…", 913, 913, 941, 941, 947, 947, 958, 958, 963, 963]}, "(0, 0, ζ)": {"ζ = 0": [0, 0, 0, 59, 60, 65, 69, 70, 72, 82, 82, 83, 83, 86, 95, 96, 97, "…", 949, 953, 959, 960, 974], "ζ = 1/4*": [18, 19, 35, 52, 53, 64, 66, 74, 78, 81, 83, 86, 86, 87, 93, "…", 948, 955, 959, 962, 972], "ζ = 1/2": [36, 36, 37, 37, 63, 63, 67, 67, 79, 79, 86, 86, 90, 90, 97, 97, 98, 98, 103, 103, 107, 107, 109, 109, 112, 112, 117, 117, 121, 121, "…", 921, 921, 940, 940, 946, 946, 957, 957, 967, 967]}}, "density_of_states": {"bin_width_cm-1": 50, "percent_of_modes": [2, 11, 18, 13, 6, 0, 6, 10, 7, 4, 2, 0, 0, 0, 0, 3, 8, 5, 4, 3]}, "mean_frequency_cm-1": 372, "mean_frequency_by_element_cm-1": {"K": 119, "Pr": 136, "Se": 338, "O": 442}, "debye_temperature_of_the_mean_frequency_K": 714, "widest_gap_cm-1": 259, "branch_groups": [{"branches": 72, "range_cm-1": [0, 244], "kinetic_energy_percent": {"O": 47, "Se": 20, "K": 17, "Pr": 16}}, {"branches": 8, "range_cm-1": [307, 336], "kinetic_energy_percent": {"O": 97}}, {"branches": 24, "range_cm-1": [354, 441], "kinetic_energy_percent": {"O": 84, "Se": 15}}, {"branches": 8, "range_cm-1": [459, 511], "kinetic_energy_percent": {"O": 84, "Se": 16}}, {"branches": 24, "range_cm-1": [770, 930], "kinetic_energy_percent": {"O": 87, "Se": 13}}, {"branches": 8, "range_cm-1": [940, 979], "kinetic_energy_percent": {"O": 79, "Se": 21}}], "zero_point_energy_meV_per_atom": 69.2, "vibrational_free_energy_meV_per_atom": {"50 K": 69, "100 K": 66, "200 K": 54, "298 K": 34, "600 K": -62, "1000 K": -243}, "vibrational_entropy_J_per_K_mol_atoms": {"50 K": 2.2, "100 K": 7.2, "200 K": 16.0, "298 K": 22.8, "600 K": 37.4, "1000 K": 49.4}, "isochoric_heat_capacity_J_per_K_mol_atoms": {"50 K": 4.6, "100 K": 9.9, "200 K": 15.5, "298 K": 18.6, "600 K": 22.7, "1000 K": 24.0}, "isochoric_specific_heat_at_298_K_J_per_g_K": 0.48, "mean_on_site_force_constant_N_per_m": {"K": 36, "Pr": 193, "Se": 952, "O": 264}, "rms_displacement_along_one_axis_at_298_K_Å": {"K": 0.133, "Pr": 0.083, "Se": 0.087, "O": 0.121}, "rms_displacement_along_one_axis_at_0_K_Å": {"K": 0.063, "Pr": 0.034, "Se": 0.037, "O": 0.065}, "rms_displacement_by_axis_at_298_K_Å": {"K": {"a": 0.129, "b": 0.133, "c": 0.135}, "Pr": {"a": 0.092, "b": 0.078, "c": 0.078}, "Se": {"a": 0.094, "b": 0.085, "c": 0.08}, "O": {"a": 0.128, "b": 0.121, "c": 0.115}}}, "structure": {"cell": {"a": 8.755, "b": 7.396, "c": 11.131, "beta": 91.66}, "sites": [["K", "4e", 0.066, 0.1439, 0.3414], ["Pr", "4e", 0.4421, 0.6662, 0.652], ["Se", "4e", 0.2162, 0.6581, 0.4102], ["Se", "4e", 0.3075, 0.1636, 0.6078], ["O", "4e", 0.0871, 0.5166, 0.3646], ["O", "4e", 0.1238, 0.1465, 0.6027], ["O", "4e", 0.1916, 0.7463, 0.0423], ["O", "4e", 0.2468, 0.6839, 0.8088], ["O", "4e", 0.3608, 0.1601, 0.1937], ["O", "4e", 0.3813, 0.5521, 0.443], ["O", "4e", 0.3749, 0.168, 0.4721], ["O", "4e", 0.3969, 0.5001, 0.1859]], "relaxed_in": "r²SCAN", "starting_structure": "a measured one from the Crystallography Open Database"}, "ground_state": {"method": "r²SCAN", "program": "our DFT code", "energy_above_hull_meV_per_atom": 0, "magnetic_order_without_4f_moments": "none"}, "notes_on_the_results": {"notes": ["The zone's boundary is listed only where a wave doubles the cell. The softest mode there has 42% of its kinetic energy on Pr, 30% on Se and 27% on O, and moves the atoms mostly along b."]}, "run_times": {"this_property": ["Our DFT code, r²SCAN single point, 328 runs: from 16 s (48 atoms, 16 k-points) to 98 s (96 atoms, 8 k-points) on 16 vCPUs (Intel Xeon), summing to 4.3 h.", "Our DFT code, r²SCAN DFPT permittivity and Born charges with their ground state (48 atoms, 18 k-points, 32-point k-mesh for the field's response in a reduced basis): 12 min on 16 vCPUs (Intel Xeon).", "phonopy, phonon spectrum and thermal properties from given force constants (48 atoms): 19 s on 4 vCPUs (AMD EPYC).", "phonopy, phonon density of states from given force constants (48 atoms): 6 s on 4 vCPUs (AMD EPYC).", "phonopy, phonon dispersion from given force constants (48 atoms): 3 s on 4 vCPUs (AMD EPYC).", "Together these used 71 vCPU-hours."]}}